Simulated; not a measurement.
{"formula": "SbAs2P", "space_group": "Pm", "property": "optical response and colour of a metal", "method": {"name": "r²SCAN+rVV10", "program": "dft", "known_error": "In our tests on 21 metals, its reflectance near 633 nm missed the measured one by 4 percentage points in the median, but by 19 to 28 in copper, TiN and AuAl₂, and in an earlier test by 38 in VN."}, "notes": ["The spectrum is that of independent particles, without local fields or spin–orbit coupling. The free electrons' damping isn't calculated, but taken as 0.1 eV. The transitions between bands are smeared by 0.1 eV, and their lifetimes, which would smooth peaks and dips, are left out.", "A reflectance is a flat surface's at normal incidence, and the colour is that of its mirror reflection in daylight. They and ε are means over polarisations. The film is free-standing and has that mean ε, and the sunlight is AM1.5G. The sphere is far smaller than the wavelength, and a value for a range is a mean over photon energy.", "Local fields would change ε most for light polarised perpendicular to its layers.", "The lowest plasmon is taken as the first energy at which ε₁ rises through zero with an ε₂ under 2, or under 5 if that zero is sharp. The strongest peak of energy loss can lie far higher. Over 8 eV ε₁ often grazes zero, so the plasmon can be many eV wide, and another zero could have counted. Its energy hasn't been tested against measurement."], "structure": {"cell": {"a": 4.388, "b": 3.755, "c": 6.007, "beta": 105.59}, "sites": [["Sb", "1a", 0, 0, 0], ["As", "1a", 0.0346, 0, 0.5583], ["As", "1b", 0.4121, 0.5, 0.5507], ["P", "1b", 0.403, 0.5, 0.1535]], "relaxed_in": "r²SCAN+rVV10", "starting_structure": "a calculated one from the Alexandria database"}, "values": {"unscreened_plasma_energy_of_free_electrons_eV": 1.5, "least_unscreened_plasma_energy_over_polarisations_eV": 0.99, "polarisation_of_plasmon_and_onset": "in the direction in which the crystal conducts best", "lowest_plasmon_eV": 17.97, "interband_onset_eV": null, "reflectance_percent": {"450 nm": 53, "550 nm": 49, "633 nm": 50, "650 nm": 49}, "permittivity_at_633_nm": {"ε1": 21, "ε2": 20}, "interband_ε2": {"0.5 eV": 15, "0.75 eV": 7.8, "1 eV": 7.3, "1.25 eV": 8.0, "1.5 eV": 12, "2 eV": 21, "3 eV": 20, "5 eV": 14}, "colour_CIELAB": {"L*": 76, "a*": 1, "b*": -3, "C*": 3}, "sunlight_absorbed_by_an_opaque_piece_percent": 52, "daylight_through_a_10_nm_film_percent": 18, "width_of_hyperbolic_range_eV": 0.0, "absorption_of_a_small_sphere_in_water_um2_per_um3": {"400 to 700 nm": 7.7, "700 to 1350 nm": 2.0}, "mean_interband_ε2_from_800_to_2500_nm": 8.9}, "ground_state": {"method": "r²SCAN+rVV10", "program": "dft", "energy_above_hull_meV_per_atom": 88, "magnetic_order": "none"}, "notes_on_the_results": {"notes": ["The free electrons' plasma energy is 1.50 eV (1.8 at 10° from a, 1.5 along b and 1.0 nearly perpendicular to the ab plane). The plasmon is given for light polarised in the direction in which the crystal conducts best. That polarisation's ε₁ first rises through zero at 0.49 eV, but with an ε₂ of 18 that is too damped to count as a plasmon. The lowest zero that is sharp, or has little loss, is the plasmon at 17.97 eV.", "Up to 8 eV, the mean ε₂ of the transitions between bands has a local peak of 27 at 2.7 eV. For light polarised in the direction in which the crystal conducts best, the ε₂ of the transitions between bands is already over 1 at 0.3 eV, the lowest energy that is looked at, so no onset is given. A clear window, in which it stays under 1 just above the plasmon, is looked for only where the plasmon lies under 5 eV.", "At 633 nm, depending on the polarisation, the reflectance runs from 46 to 56%, a contrast of 9 points by the unrounded values.", "The absorption of a small sphere of it in water has no strong, clear peak between 0.5 and 5 eV, but rises to 38 μm² per μm³ by 5 eV. The sphere's plasmon needs ε₁ near −3.5 and a small ε₂.", "From 2.75 eV to 4.66 eV, ε₁ is negative for one polarisation and positive for another, and that is the widest of several such stretches. But to count as hyperbolic it has to be larger in size than ε₂ in both, and no such range is 0.05 eV wide. Within that stretch it comes nearest at 4.04 eV, where ε is −4.5 + 16i at 14° from c and 3.8 + 14i at 29° from a."]}, "run_times": {"this_property": ["r²SCAN+rVV10 single point with independent-particle optics (4 atoms, 616 k-points, 308-point k-mesh for the optics, 54 bands, k·p interpolation between the k-points): 55 s on 4 vCPUs (Intel Xeon)."]}}